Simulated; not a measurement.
{"material": "Fd-3m ScNi₂(111) on P6/mmm YGa₂(0001)", "family": "joints between two conductors", "design": {"substrate": "YGa2", "film": "ScNi2", "fit": 1}, "method": "One abrupt interface between two stoichiometric slabs in vacuum, at 0 K, with the film strained to the substrate. Indices are on the axes of each space group's standard setting. Each crystal was relaxed beforehand in r²SCAN+rVV10 in VASP. The learned potential PET-MAD ranked its faces and endings, and with D3 chose the arrangement, and but for magnetic metals and some other magnets set the film's thinning and inner displacements and each slab's far face, which DFT holds as they are. r²SCAN+rVV10 in our DFT code (PAW, 480 eV, dipole correction) relaxed up to 6 Å on each side of the interface, and the same atoms of each slab alone, for up to three pairs of endings. The values are those of the pair with the highest work of separation less the cost of its two cuts, which is the potential's less what the bare slabs gain in DFT.", "check_against_measurements": {"summary": "The works were compared with published values for 30 pairs. The 6 pairs of solid elements, whose values rest on estimated surface energies, were 0.27 J/m² off (root mean square), but the 24 of a metal on a carbide, nitride or boride, mostly measured as liquid drops and then raised by 28% (the median by which the solid metals' calculated surface energies exceed their liquids' measured surface tensions), were 1.3 J/m² too high on average, and their differences hardly beat predicting none (1.15 against 1.26 J/m²). The work functions of 41 faces, nearly all of elements, were 0.31 eV off, and 0.11 eV too low on average. Works between other compounds, and the distance, are unchecked. About a fifth of the library was added after this comparison: most of its magnets, ordered alloys and semimetals, every crystal of over 24 atoms, and those with Pr, Nd or a noble gas.", "properties": {"work of separation": {"bar": "missed, with an error in a change of 1.18 J/m², against a bar of 0.45 and 1.44 for predicting no change", "least_change_taken_as_resolved": "1.45 J/m²"}, "contact potential": {"bar": "missed, with an error in a change of 0.41 eV, against a bar of 0.30 and 0.82 for predicting no change", "least_change_taken_as_resolved": "0.45 eV"}}}, "warnings": ["Nothing tests how far the two crystals would react in time, or whether this interface could be grown. Other faces, endings or oxygen contents can give very different values."], "substrate": {"formula": "YGa2", "space_group": "P6/mmm", "lattice_lengths_A": [4.164, 4.164, 4.111], "face": "(0001)", "cells_in_the_ending": 1, "outer_planes_before_relaxing": "Ga₂, Y at 2.1 Å", "on_the_relaxed_bare_face": "each element's outermost atom lies at a depth of 0.0 Å for Ga and 1.8 Å for Y", "bare_work_function_eV": 4.39}, "film": {"formula": "ScNi2", "space_group": "Fd-3m", "lattice_lengths_A": [6.838, 6.838, 6.838], "face": "(111)", "cells_in_the_ending": 1, "outer_planes_before_relaxing": "Ni₃, Sc at 1.5 Å, Ni at 2.0 Å, Sc at 2.5 Å", "on_the_relaxed_bare_face": "each element's outermost atom lies at a depth of 0.0 Å for Ni and 1.1 Å for Sc", "note": "The lattice lengths are the unstrained crystal's, and the bare levels the strained film's.", "bare_work_function_eV": 4.79}, "fit": "3 cells of ScNi₂(111) on 4 of YGa₂(0001), with [11-2] along [11-20], in 60.1 Å² and 90 atoms; the film is strained by −0.6% and −0.6% in the plane and +0.5% along its normal", "values": {"work_of_separation_J_per_m2": 3.29, "shortest_distance_across_A": 2.41, "contact_potential_eV": 0.4}, "standard_errors": {"work_of_separation_J_per_m2": 0.03, "contact_potential_eV": 0.31, "shortest_distance_across_A": 0.02}, "definitions": {"work_of_separation_J_per_m2": "The energy to part the interface into two relaxed slabs, with the film still strained.", "shortest_distance_across_A": "The shortest distance between an atom of the substrate and one of the film.", "contact_potential_eV": "The film's work function less the substrate's, on the bare faces that join.", "standard_errors": "Rough allowances for tied endings, a field in a slab, charge in r²SCAN's bands or a semimetal's gap on the k-mesh. They aren't statistical, and leave out the method's own error."}, "search": ["the learned potential PET-MAD, with D3's dispersion, relaxed 48 placings of 6 pairs of endings, and has a work of separation of 3.35 J/m² for this one", "YGa₂ ends, before relaxing and in one cell of its face, in Ga₂, Y at 2.1 Å", "ScNi₂ ends, before relaxing and in one cell of its face, in Ni₃, Sc at 1.5 Å, Ni at 2.0 Å, Sc at 2.5 Å"], "other_endings": ["in the same DFT with YGa₂ ending in Y, Ga₂ at 2.1 Å, which ranks 0.07 J/m² behind: contact potential +1.03 eV and work of separation 3.22 J/m², with a bare work function of 3.76 eV for YGa₂ and Ni–Y nearest across (its joined cell's furthest atom, of Ni, moved 0.32 Å)", "in the same DFT with ScNi₂ ending in Sc, Ni at 0.5 Å, Sc at 1.0 Å, Ni₃ at 2.5 Å, which ranks 0.12 J/m² behind: contact potential −0.62 eV and work of separation 3.17 J/m², with a bare work function of 3.77 eV for ScNi₂ and Ni–Ga nearest across (its joined cell's furthest atom, of Ga, moved 0.74 Å)", "another pair of endings ties with the first, in this ranking or in the potential's alone, so its values could have come first"], "bonding": "shortest distance across 2.41 Å (Ni–Ga, the film's atom first); contacts within 1.17 times their covalent radii and 0.7 Å of both atoms' shortest: Ni–Ga 30.0 per nm² at 2.41–2.48 Å", "structure": {"cell_A": [[8.328, 0.0, 0.0], [-4.164, 7.212, 0.0], [0.0, 0.0, 35.84]], "symbols": "Y Ga Ga Y Ga Ga Y Ga Ga Y Ga Ga Y Ga Ga Y Ga Ga Y Ga Ga Y Ga Ga Y Ga Ga Y Ga Ga Y Ga Ga Y Ga Ga Sc Ni Sc Ni Ni Ni Sc Ni Sc Ni Ni Ni Sc Ni Sc Ni Ni Ni Sc Ni Sc Ni Ni Ni Sc Ni Sc Ni Ni Ni Sc Ni Sc Ni Ni Ni Sc Ni Sc Ni Ni Ni Sc Ni Sc Ni Ni Ni Sc Ni Sc Ni Ni Ni", "substrate_atoms": 36, "positions_from_the_learned_potential_A": [[4.16, 7.21, 6.81], [-0.0, 2.4, 8.72], [2.08, 1.2, 8.71], [4.16, 7.21, 10.77], [-0.0, 2.4, 12.83], [2.08, 1.2, 12.75], [-4.15, 7.2, 14.85], [0.01, 2.41, 16.74], [2.08, 1.2, 16.68], [6.24, 3.6, 6.81], [-2.08, 6.01, 8.72], [-0.0, 4.81, 8.71], [6.25, 3.6, 10.77], [-2.08, 6.01, 12.83], [0.0, 4.8, 12.73], [-2.08, 3.61, 14.88], [-2.09, 6.01, 16.75], [0.01, 4.8, 16.74], [-0.01, 7.21, 6.81], [4.16, 2.4, 8.72], [6.24, 1.2, 8.71], [-0.0, 7.21, 10.77], [4.16, 2.41, 12.83], [6.24, 1.2, 12.73], [4.17, 0.01, 14.85], [4.17, 2.4, 16.74], [6.24, 1.2, 16.74], [2.07, 3.6, 6.81], [2.08, 6.01, 8.72], [4.16, 4.81, 8.71], [2.08, 3.6, 10.77], [2.08, 6.01, 12.84], [4.16, 4.81, 12.73], [2.06, 3.61, 14.85], [2.08, 6.01, 16.68], [4.16, 4.82, 16.73], [0.7, 3.61, 29.03], [-0.68, 1.2, 28.52], [-2.07, 3.61, 27.94], [0.01, 0.0, 26.56], [6.25, 1.21, 26.57], [0.01, 2.41, 26.57], [-2.08, 3.61, 25.03], [0.7, 3.61, 24.58], [-0.69, 1.21, 24.07], [-2.77, 4.82, 22.62], [-0.68, 3.61, 22.62], [5.56, 2.41, 22.63], [-0.69, 1.22, 21.11], [-2.07, 3.61, 20.69], [0.69, 3.62, 19.87], [-1.39, 2.43, 18.73], [0.69, 1.22, 18.74], [6.95, 0.02, 18.74], [-3.46, 6.01, 29.03], [3.48, 3.61, 28.52], [2.09, 6.01, 27.94], [4.17, 2.4, 26.56], [2.08, 3.61, 26.57], [4.17, 4.82, 26.57], [2.09, 6.02, 25.03], [-3.46, 6.02, 24.58], [3.48, 3.61, 24.07], [5.56, 0.01, 22.61], [3.48, 6.02, 22.61], [1.39, 4.81, 22.62], [3.48, 3.61, 21.11], [2.09, 6.02, 20.68], [-3.46, 6.01, 19.86], [2.79, 4.81, 18.74], [4.89, 3.62, 18.73], [2.79, 2.42, 18.74], [4.87, 1.2, 29.03], [-0.68, 6.01, 28.52], [2.09, 1.21, 27.94], [0.01, 4.81, 26.56], [-2.08, 6.01, 26.57], [4.17, 0.01, 26.57], [2.09, 1.21, 25.03], [4.86, 1.21, 24.58], [-0.69, 6.02, 24.07], [1.39, 2.42, 22.61], [3.48, 1.21, 22.61], [1.39, 0.0, 22.62], [-0.69, 6.02, 21.11], [2.09, 1.21, 20.68], [4.87, 1.22, 19.86], [2.79, 0.0, 18.74], [0.69, 6.01, 18.74], [-1.39, 4.8, 18.74]], "relaxed_positions_A": [[4.16, 7.21, 6.81], [-0.0, 2.4, 8.72], [2.08, 1.2, 8.71], [4.16, 7.21, 10.77], [-0.0, 2.4, 12.84], [2.08, 1.2, 12.76], [-4.16, 7.21, 14.85], [0.01, 2.42, 16.77], [2.09, 1.2, 16.73], [6.24, 3.6, 6.81], [-2.08, 6.01, 8.72], [-0.0, 4.81, 8.71], [6.25, 3.6, 10.77], [-2.08, 6.0, 12.83], [-0.0, 4.8, 12.72], [-2.08, 3.61, 14.89], [-2.11, 6.01, 16.8], [-0.0, 4.81, 16.77], [-0.01, 7.21, 6.81], [4.16, 2.4, 8.72], [6.24, 1.2, 8.71], [-0.0, 7.21, 10.77], [4.17, 2.41, 12.83], [6.25, 1.21, 12.72], [4.16, 0.01, 14.86], [4.18, 2.39, 16.78], [6.26, 1.21, 16.76], [2.07, 3.6, 6.81], [2.08, 6.01, 8.72], [4.16, 4.81, 8.71], [2.08, 3.6, 10.77], [2.08, 6.01, 12.87], [4.16, 4.81, 12.73], [2.08, 3.61, 14.85], [2.08, 6.01, 16.74], [4.16, 4.8, 16.75], [0.7, 3.61, 29.07], [-0.68, 1.2, 28.56], [-2.07, 3.61, 27.99], [0.01, -0.0, 26.61], [6.24, 1.21, 26.61], [0.01, 2.41, 26.61], [-2.08, 3.61, 25.07], [0.7, 3.61, 24.62], [-0.69, 1.21, 24.11], [-2.78, 4.82, 22.66], [-0.68, 3.61, 22.66], [5.55, 2.4, 22.66], [-0.7, 1.22, 21.15], [-2.08, 3.6, 20.74], [0.7, 3.6, 19.9], [-1.4, 2.42, 18.78], [0.67, 1.2, 18.76], [6.94, 0.02, 18.77], [-3.46, 6.01, 29.07], [3.48, 3.61, 28.56], [2.09, 6.01, 27.99], [4.17, 2.4, 26.61], [2.08, 3.61, 26.61], [4.17, 4.81, 26.61], [2.09, 6.02, 25.07], [-3.47, 6.01, 24.62], [3.48, 3.61, 24.11], [5.55, 0.01, 22.63], [3.48, 6.01, 22.64], [1.39, 4.81, 22.64], [3.49, 3.6, 21.15], [2.09, 6.0, 20.69], [-3.47, 6.01, 19.9], [2.79, 4.79, 18.76], [4.88, 3.61, 18.78], [2.79, 2.41, 18.77], [4.87, 1.2, 29.07], [-0.68, 6.01, 28.56], [2.09, 1.2, 27.99], [0.01, 4.81, 26.61], [-2.08, 6.01, 26.61], [4.17, 0.01, 26.61], [2.09, 1.21, 25.07], [4.86, 1.21, 24.62], [-0.69, 6.02, 24.11], [1.38, 2.41, 22.64], [3.48, 1.21, 22.63], [1.39, -0.0, 22.64], [-0.71, 5.99, 21.15], [2.08, 1.2, 20.69], [4.86, 1.2, 19.89], [2.78, -0.02, 18.77], [0.68, 6.0, 18.77], [-1.39, 4.79, 18.79]], "largest_force_eV_per_A": 0.036}, "run_times": ["structure search with the learned potential PET-MAD and D3 (90 atoms): 202 s on 16 vCPUs (AMD EPYC).", "r²SCAN+rVV10 relaxation of a slab in our DFT code, 4 runs (36 to 90 atoms): 74 to 1,880 s each on 16 vCPUs (AMD EPYC, Intel Xeon).", "r²SCAN+rVV10 single point of a slab in our DFT code, 3 runs (36 to 90 atoms): 136 to 2,781 s each on 16 vCPUs (AMD EPYC, Intel Xeon).", "r²SCAN+rVV10 relaxation of a slab in our DFT code, 3 runs (54 to 90 atoms): 55 to 168 s each on 16 vCPUs (Intel Xeon).", "r²SCAN+rVV10 single point of a slab in our DFT code, 4 runs (54 to 90 atoms): 188 to 894 s each on 16 vCPUs (Intel Xeon)."]}